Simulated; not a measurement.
{"formula": "LiAg3O2", "space_group": "Ibam", "property": "lattice thermal conductivity", "of": {"temperature_K": 300}, "method": {"name": "the phonons' Boltzmann equation with three-phonon, four-phonon and isotope scattering, and wave-like tunnelling between branches, on forces from r²SCAN", "program": "The DFT code, phono3py 4.13 and FourPhonon 1.3, with our own scripts for the force constants", "known_error": "In our test of r²SCAN near 300 K on 44 crystals that are bonded in three dimensions, it lay typically 13% above single crystals' measured values and 50% above polycrystals', and one in ten was off by a factor of 2."}, "notes": ["The conductivity is a mean over directions, for the perfect lattice as it is at 0 K, whether or not that survives to this temperature.", "The force constants were fitted to the forces in 118 randomly displaced supercells, with Born charges found by perturbation theory with r²SCAN.", "The strongest bonds set the cubic forces' share, which says little of a loosely held atom.", "The carriers' medians are weighted by the heat that each mode carries, and that of the free path needn't be the product of the other two. These medians follow whichever modes still carry the heat, so more scattering can raise them.", "The carriers' speed along a direction is only its part that way, and the figures that name no direction are of the mean.", "Branches are counted from the lowest at each wavevector.", "The phonons' mesh has 810 wavevectors, and a listed mode's share of the heat is that of all its equivalent wavevectors together. The modes nearest Γ also stand for the longer waves that the mesh misses, so their shares, and those of the lowest frequencies, depend on the mesh. The four-phonon rates are sampled at random, so the lifetime and share of a mode that is scattered mostly that way can be far off.", "Tunnelling between branches is in the conductivity, and is left out of the shares of the heat and of the medians.", "An element's sites are numbered in the order in which the structure lists them.", "Wavevectors q are in the reciprocal axes of the conventional cell. After ≡ comes the shortest equivalent one.", "The remaining notes are on the crystal's structure and ground state.", "r²SCAN puts Cu's and Ag's filled d levels too high, so such a compound's gap is typically 0.8 to 1.5 eV too narrow, and can close."], "structure": {"cell": {"a": 5.963, "b": 9.948, "c": 5.657}, "sites": [["Li", "4a", 0, 0, 0.25], ["Ag", "4d", 0.5, 0, 0], ["Ag", "8e", 0.25, 0.25, 0.25], ["O", "8j", 0.1808, 0.0959, 0]], "relaxed_in": "r²SCAN", "starting_structure": "a measured one from the Crystallography Open Database"}, "values": {"conductivity_W_per_m_K": 2.5, "conductivity_by_axis_W_per_m_K": {"a": 1.7, "b": 1.7, "c": 4.2}, "isotopically_pure_conductivity_W_per_m_K": 2.5, "conductivity_in_100_nm_grains_W_per_m_K": 2.2, "conductivity_by_axis_within_one_100_nm_grain_W_per_m_K": {"a": 1.5, "b": 1.4, "c": 3.8}, "frequency_below_which_heat_is_carried_in_100_nm_grains_cm-1": {"50%": 62, "90%": 244}, "percent_of_heat_by_the_lowest_three_branches_in_100_nm_grains": 44, "lattice_thermal_diffusivity_mm2_per_s": 0.98, "isochoric_heat_capacity_MJ_per_m3_K": 2.56, "heat_carriers": {"median_free_path_nm": 6.7, "median_speed_km_per_s": 1.6, "median_lifetime_ps": 4.6, "percent_of_heat_capacity_that_carries_half_the_heat": 4.1}, "heat_carriers_along_the_best_direction": {"median_speed_km_per_s": 1.6, "median_lifetime_ps": 3.2, "percent_of_heat_capacity_that_carries_half_the_heat": 3.9}, "heat_carriers_along_the_worst_direction": {"median_speed_km_per_s": 1.0, "median_lifetime_ps": 5.3, "percent_of_heat_capacity_that_carries_half_the_heat": 1.5}, "frequency_below_which_heat_is_carried_cm-1": {"50%": 55, "90%": 151}, "percent_of_heat_by_frequency_cm-1": {"0 to 50": 47, "50 to 100": 30, "100 to 150": 13, "150 to 200": 1, "200 to 250": 1, "250 to 300": 2, "300 to 350": 4, "over 350": 3}, "percent_of_heat_by_branch": {"1": 18, "2": 17, "3": 15, "4": 3, "5": 4, "6": 4, "7 to 36": 39}, "modes_that_carry_the_most_heat": [{"branch": 3, "at": "q = (0, 1/5, 0)", "equivalent_wavevectors": 2, "frequency_cm-1": 25, "speed_km_per_s": 3.6, "lifetime_ps": 34, "percent_of_heat": 2.5}, {"branch": 3, "at": "q = (0, 0, 1/9)", "equivalent_wavevectors": 2, "frequency_cm-1": 30, "speed_km_per_s": 4.5, "lifetime_ps": 14, "percent_of_heat": 1.6}, {"branch": 3, "at": "q = (1/9, 0, 1/9)", "equivalent_wavevectors": 4, "frequency_cm-1": 34, "speed_km_per_s": 3.8, "lifetime_ps": 12, "percent_of_heat": 1.6}, {"branch": 3, "at": "q = (1/9, 1/5, 0)", "equivalent_wavevectors": 4, "frequency_cm-1": 34, "speed_km_per_s": 3.4, "lifetime_ps": 13, "percent_of_heat": 1.4}, {"branch": 2, "at": "q = (0, 1/5, 1/9)", "equivalent_wavevectors": 4, "frequency_cm-1": 20, "speed_km_per_s": 2.1, "lifetime_ps": 27, "percent_of_heat": 1.1}, {"branch": 3, "at": "q = (1/9, 0, 0)", "equivalent_wavevectors": 2, "frequency_cm-1": 24, "speed_km_per_s": 3.7, "lifetime_ps": 15, "percent_of_heat": 1.0}, {"branch": 2, "at": "q = (1/9, 1/5, 1/9)", "equivalent_wavevectors": 8, "frequency_cm-1": 25, "speed_km_per_s": 2.2, "lifetime_ps": 12, "percent_of_heat": 1.0}, {"branch": 3, "at": "q = (1/9, 1/5, 1/9)", "equivalent_wavevectors": 8, "frequency_cm-1": 41, "speed_km_per_s": 3.1, "lifetime_ps": 6.4, "percent_of_heat": 1.0}], "heat_capacity_weighted_anharmonic_linewidth_percent_of_frequency": 3.9, "cubic_forces_at_classical_thermal_displacements_percent_of_harmonic": 24, "four_phonon_percent_of_heat_carrying_phonons_scattering": 25, "tunnelling_percent_of_conductivity": 13}, "ground_state": {"method": "r²SCAN", "program": "dft", "energy_above_hull_meV_per_atom": 0, "magnetic_order": "none"}, "notes_on_the_results": {"notes": ["The conductivity would be 42% higher without four-phonon scattering, and 5% lower in the relaxation-time approximation.", "Our own correction for the longest sound waves, which phono3py's mesh samples poorly, gives 7% of the conductivity.", "The grains' walls are taken to scatter every phonon. The conductivity in grains includes 0.33 W/(m K) of tunnelling, which was calculated again with the walls' scattering added to the modes' widths. The values by axis within one grain include tunnelling.", "Tunnelling isn't calculated again for the mean values without four-phonon scattering and with one isotope of each element, but is held at 0.33 W/(m K).", "By the fitted force constants, the lowest optical mode at Γ is 47 cm⁻¹, with 100% of its kinetic energy on Ag (95% on Ag2); and the lowest mode of the waves that double the cell, at the zone-boundary point q = (0, 0, 1) ≡ (0, 1, 0), is 36 cm⁻¹, moving the atoms mostly along c, with 96% of its kinetic energy on Ag (96% on Ag2). Under 40 cm⁻¹ the fit can be off by tens of cm⁻¹, and can hide a weak instability. A mode can be low because its atoms are heavy, so these shares needn't show which atom is held most loosely.", "A separate calculation of its harmonic spectrum, by frozen waves, found no imaginary mode at its own wavevectors."]}, "run_times": {"this_property": ["Drawing of randomly displaced supercells: 1 s on 4 vCPUs (AMD EPYC).", "r²SCAN single point, 102 runs: from 7 s (48 atoms, 12 k-points) to 25 s (60 atoms, 16 k-points) on 16 vCPUs (AMD EPYC), summing to 23 min.", "r²SCAN single point, 20 runs: from 19 s (36 atoms, 12 k-points) to 36 s (48 atoms, 2×2×2 k-mesh) on 4 vCPUs (AMD EPYC), summing to 8.2 min.", "r²SCAN DFPT permittivity and Born charges with their ground state (12 atoms, 128 k-points, further k-points of its own for the field's response): 47 s on 16 vCPUs (AMD EPYC).", "phono3py and FourPhonon, phonon Boltzmann transport with three-phonon scattering and randomly sampled four-phonon processes, after a fit of force constants to given forces (12 atoms, 810 three-phonon q-points): 4.2 min on 16 vCPUs (AMD EPYC).", "Together these used 8.0 vCPU-hours."]}}